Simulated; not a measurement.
{"material": "Ga(010) on ZrO₂(−111) (baddeleyite structure)", "family": "metal films on oxides and halides", "design": {"metal": "Ga(010)", "substrate": "ZrO2(-111)"}, "interface": "Ga(010) on ZrO₂(−111) (baddeleyite structure)", "metal_structure": "α-gallium", "model": "A clean film on a clean face, at 0 K. It is strained to a common cell with at least six of its atoms to a layer, and never to a smaller one or a multiple of that, even where the two lattices match, so it usually meets the face at many different sites. The work of adhesion is the work to part them, or twice the metal's surface energy if that is less. The contact angle follows from it by the Young–Dupré equation.", "method": "r²SCAN+rVV10 with PAW at 450 eV, in the DFT code. The learned potential PET-MAD searched for the face's reconstruction and the film's placing, and DFT relaxed the lowest that it found, with the ceramic's lower half held and the film's outer layers rigid. There is no dipole correction. Each material's crystal and surface energy, and an insulator's band edges, were calculated once beforehand, and aren't among this design's timed runs.", "check_against_measurements": {"summary": "The work of adhesion was compared with published wetting, mostly read at second hand (Harding 1970, Ogino 1973, Li 1992, Gladkikh 2015, and others). Nearly all is of liquid drops, whose works were divided by 0.78, the median ratio of the liquids' measured tensions to the calculated surface energies. On 46 pairs, changes were 0.73 J/m² off, against 0.84 for predicting none, but changes of substrate alone were no better than predicting none, and Fe, Co and Ni on silica came out about 1 J/m² too low. So the least change is supported only for a change of metal. A single contact angle, fitted to all pairs, does better, at 0.60. Pairs that reacted in the laboratory were left out, though some are allowed here, such as Ti on MgO. The angle was not scored, and the height and the barrier are unchecked. Three pairs that were found later, on Y₂O₃ and BaTiO₃, were missed by 0.4 to 0.6 J/m², and leave those figures nearly as they are. Only 16 of the listed crystals were compared, so the rest are unchecked, as are films of Sb, Bi and compounds.", "properties": {"work of adhesion": {"bar": "missed, with an error in a change of 0.73 J/m² where at most 0.45 was allowed, and 73% of signs right where 80% were needed", "least_change_taken_as_resolved": "0.8 J/m²"}}, "failed": {"a work of adhesion's change between two substrates": "an error in a change of 0.68 J/m², against a bar of 0.45 and 0.60 for predicting no change"}}, "known_limit": "The work to part is the strained film's, while the metal's surface energy is the unstrained one. The contact angle, the cap on the work of adhesion and any interface energy therefore mix the two, and may be biased where the strain changes the film's area by over 5%, as it does in this cell. The size of that bias wasn't calculated.", "caution": "Some of these results are doubtful; see the notes after them.", "work_of_adhesion_J_per_m2": 0.91, "work_to_part_J_per_m2": 0.91, "work_to_part_before_sides_relax_J_per_m2": 1.25, "work_to_part_by_PET_MAD_J_per_m2": 0.73, "given_back_as_sides_relax_J_per_m2": {"film": 0.03, "ceramic": 0.31}, "contact_angle_degrees": 108, "metal_surface_energy_J_per_m2": 1.32, "ceramic_surface_energy_mean_of_both_faces_J_per_m2": 1.38, "first_layer_above_highest_ceramic_atom_angstrom": 1.79, "first_layer_to_nearest_ceramic_atom": {"Ga–O": {"least_angstrom": 1.9, "mean_angstrom": 2.66, "film_atoms": 8, "film_atoms_near_the_least": 3, "near_means_within_angstrom": 0.35}, "Ga–Zr": {"least_angstrom": 2.97, "mean_angstrom": 3.22, "film_atoms": 8, "film_atoms_near_the_least": 6, "near_means_within_angstrom": 0.35}}, "in_the_top_angstrom_of_a_cell_of_the_bare_face": "4 O and 1 Zr", "area_angstrom2": 88.7, "film_principal_strains": [0.0683, 0.0361], "angle_as_laid_between_film_shortest_in_plane_bond_and_face_shortest_repeat_degrees": 11.3, "k_mesh": [4, 2, 1], "electron_barrier_with_HSE06_edges_eV": 1.47, "ceramic_HSE06_gap_on_its_mesh_eV": 5.23, "barrier_range_over_the_middle_atoms_eV": 0.72, "barrier_definition": "The bulk's HSE06 conduction edge, lined up on the electrostatic potential at the slab's middle atoms, less the slab's r²SCAN+rVV10 Fermi level. The range is the span of those atoms' line-ups. That span is between single sites of a thin, relaxed slab, and isn't the mean's error. In 173 test designs the innermost atoms alone moved the mean by at most about 0.25 eV.", "bulk_HSE06_and_r2SCAN_edges_seconds_on_16_CPUs": 103, "crystals": ["ZrO₂ is indexed in P21/c, with a = 5.131 Å, b = 5.232 Å, c = 5.290 Å, β = 99.2°, as DFT relaxed it.", "Ga is indexed in Cmce, with a = 4.461 Å, b = 7.564 Å, c = 4.491 Å, as DFT relaxed it."], "structure_relaxed_by_PET_MAD": {"cell_angstrom": [[6.755, 0.0, 0.0], [-0.245, 13.131, 0.0], [0.0, 0.0, 30.487]], "elements": ["O", "O", "O", "O", "O", "O", "Zr", "Zr", "O", "O", "Zr", "Zr", "Zr", "Zr", "O", "O", "Zr", "Zr", "O", "O", "O", "O", "O", "O", "O", "O", "O", "O", "O", "O", "Zr", "Zr", "O", "O", "Zr", "Zr", "Zr", "Zr", "O", "O", "Zr", "Zr", "O", "O", "O", "O", "O", "O", "O", "O", "O", "O", "O", "O", "Zr", "Zr", "O", "O", "Zr", "Zr", "Zr", "Zr", "O", "O", "Zr", "Zr", "O", "O", "O", "O", "O", "O", "Ga", "Ga", "Ga", "Ga", "Ga", "Ga", "Ga", "Ga", "Ga", "Ga", "Ga", "Ga", "Ga", "Ga", "Ga", "Ga", "Ga", "Ga", "Ga", "Ga", "Ga", "Ga", "Ga", "Ga", "Ga", "Ga", "Ga", "Ga", "Ga", "Ga", "Ga", "Ga", "Ga", "Ga", "Ga", "Ga", "Ga", "Ga", "Ga", "Ga", "Ga", "Ga", "Ga", "Ga", "Ga", "Ga", "Ga", "Ga"], "positions_angstrom": [[1.728, 1.572, 5.5], [4.982, 8.137, 5.5], [4.702, 2.448, 5.938], [1.202, 9.013, 5.938], [3.224, 5.801, 6.017], [6.479, 12.367, 6.017], [6.711, 1.498, 6.373], [3.211, 8.064, 6.373], [0.113, 3.634, 6.358], [3.368, 10.199, 6.358], [4.855, 4.407, 6.643], [1.355, 10.973, 6.643], [1.436, 5.115, 6.913], [4.691, 11.681, 6.913], [6.225, 6.0, 6.698], [2.725, 12.566, 6.698], [3.099, 1.501, 6.938], [6.354, 8.067, 6.938], [2.896, 3.671, 7.44], [6.15, 10.236, 7.44], [5.1, 0.525, 7.634], [1.6, 7.091, 7.634], [1.13, 1.45, 7.989], [4.385, 8.015, 7.989], [5.102, 4.09, 8.623], [1.602, 10.656, 8.623], [1.15, 4.805, 9.0], [4.405, 11.371, 9.0], [3.37, 1.708, 9.226], [-0.13, 8.273, 9.226], [3.125, 3.917, 9.546], [6.38, 10.483, 9.546], [3.343, 5.962, 9.634], [-0.157, 12.528, 9.634], [4.875, 0.29, 9.808], [1.375, 6.855, 9.808], [1.389, 0.954, 9.969], [4.644, 7.52, 9.969], [6.185, 1.846, 10.159], [2.68, 8.421, 10.155], [6.389, 3.89, 10.24], [2.873, 10.461, 10.248], [6.173, 6.1, 10.588], [2.674, 12.675, 10.591], [1.62, 2.984, 10.794], [4.861, 9.573, 10.796], [4.443, 3.729, 11.152], [0.944, 10.346, 11.162], [1.626, 6.375, 11.833], [4.837, 12.958, 11.839], [1.178, 0.646, 12.18], [4.441, 7.266, 12.17], [6.642, 4.153, 12.387], [3.114, 10.747, 12.439], [6.4, 6.319, 12.768], [2.868, 12.914, 12.766], [3.273, 1.798, 13.074], [6.58, 8.368, 12.951], [1.319, 2.699, 12.934], [4.583, 9.268, 12.932], [4.657, 3.402, 13.149], [1.174, 9.916, 13.177], [2.678, 4.233, 13.303], [5.952, 10.816, 13.293], [2.902, 6.318, 13.387], [6.085, 12.892, 13.381], [6.158, 1.904, 13.555], [2.678, 8.503, 13.591], [4.86, 5.391, 13.852], [1.351, 12.075, 14.09], [1.038, 6.204, 14.383], [4.259, 12.775, 14.387], [4.918, 2.549, 16.151], [1.26, 5.726, 16.202], [4.674, 8.961, 15.904], [1.344, 12.05, 16.126], [0.916, 2.99, 15.883], [4.036, 6.421, 16.596], [0.565, 9.491, 16.064], [4.073, 13.018, 16.257], [3.036, 4.058, 17.384], [-0.343, 7.447, 17.43], [3.145, 10.668, 17.395], [-0.328, 13.977, 17.36], [5.883, 4.669, 17.438], [2.342, 8.171, 17.514], [5.782, 11.255, 17.405], [2.545, 1.412, 17.403], [-0.231, 4.101, 19.78], [3.085, 7.384, 19.78], [-0.354, 10.667, 19.78], [2.962, 13.95, 19.78], [6.0, 1.377, 19.78], [2.561, 4.66, 19.78], [5.877, 7.942, 19.78], [2.439, 11.225, 19.78], [4.804, 5.743, 21.205], [1.365, 9.026, 21.205], [4.681, 12.308, 21.205], [1.488, 2.46, 21.205], [4.281, 3.018, 21.205], [0.842, 6.301, 21.205], [4.158, 9.584, 21.205], [0.719, 12.867, 21.205], [4.865, 2.46, 23.562], [1.427, 5.743, 23.562], [4.743, 9.026, 23.562], [1.304, 12.308, 23.562], [0.903, 3.018, 23.562], [4.219, 6.301, 23.562], [0.781, 9.584, 23.562], [4.097, 12.867, 23.562], [3.146, 4.101, 24.987], [-0.293, 7.384, 24.987], [3.023, 10.667, 24.987], [-0.415, 13.95, 24.987], [5.939, 4.659, 24.987], [2.5, 7.942, 24.987], [5.816, 11.225, 24.987], [2.623, 1.377, 24.987]]}, "structure_relaxed_by_DFT": {"cell_angstrom": [[6.755, 0.0, 0.0], [-0.245, 13.131, 0.0], [0.0, 0.0, 30.487]], "elements": ["O", "O", "O", "O", "O", "O", "Zr", "Zr", "O", "O", "Zr", "Zr", "Zr", "Zr", "O", "O", "Zr", "Zr", "O", "O", "O", "O", "O", "O", "O", "O", "O", "O", "O", "O", "Zr", "Zr", "O", "O", "Zr", "Zr", "Zr", "Zr", "O", "O", "Zr", "Zr", "O", "O", "O", "O", "O", "O", "O", "O", "O", "O", "O", "O", "Zr", "Zr", "O", "O", "Zr", "Zr", "Zr", "Zr", "O", "O", "Zr", "Zr", "O", "O", "O", "O", "O", "O", "Ga", "Ga", "Ga", "Ga", "Ga", "Ga", "Ga", "Ga", "Ga", "Ga", "Ga", "Ga", "Ga", "Ga", "Ga", "Ga", "Ga", "Ga", "Ga", "Ga", "Ga", "Ga", "Ga", "Ga", "Ga", "Ga", "Ga", "Ga", "Ga", "Ga", "Ga", "Ga", "Ga", "Ga", "Ga", "Ga", "Ga", "Ga", "Ga", "Ga", "Ga", "Ga", "Ga", "Ga", "Ga", "Ga", "Ga", "Ga"], "positions_angstrom": [[1.728, 1.572, 5.5], [4.982, 8.137, 5.5], [4.702, 2.448, 5.938], [1.202, 9.013, 5.938], [3.224, 5.801, 6.017], [6.479, 12.367, 6.017], [6.711, 1.498, 6.373], [3.211, 8.064, 6.373], [0.113, 3.634, 6.358], [3.368, 10.199, 6.358], [4.855, 4.407, 6.643], [1.355, 10.973, 6.643], [1.436, 5.115, 6.913], [4.691, 11.681, 6.913], [6.225, 6.0, 6.698], [2.725, 12.566, 6.698], [3.099, 1.501, 6.938], [6.354, 8.067, 6.938], [2.896, 3.671, 7.44], [6.15, 10.236, 7.44], [5.1, 0.525, 7.634], [1.6, 7.091, 7.634], [1.13, 1.45, 7.989], [4.385, 8.015, 7.989], [5.102, 4.09, 8.623], [1.602, 10.656, 8.623], [1.15, 4.805, 9.0], [4.405, 11.371, 9.0], [3.37, 1.708, 9.226], [-0.13, 8.273, 9.226], [3.125, 3.917, 9.546], [6.38, 10.483, 9.546], [3.343, 5.962, 9.634], [-0.157, 12.528, 9.634], [4.875, 0.29, 9.808], [1.375, 6.855, 9.808], [1.389, 0.954, 9.969], [4.644, 7.52, 9.969], [6.178, 1.855, 10.138], [2.671, 8.427, 10.133], [6.382, 3.895, 10.251], [2.872, 10.462, 10.255], [6.163, 6.099, 10.564], [2.67, 12.674, 10.558], [1.614, 2.99, 10.78], [4.856, 9.574, 10.774], [4.43, 3.73, 11.143], [0.932, 10.345, 11.149], [1.624, 6.369, 11.804], [4.845, 12.962, 11.811], [1.176, 0.657, 12.15], [4.433, 7.278, 12.15], [6.634, 4.148, 12.371], [3.108, 10.747, 12.404], [6.4, 6.328, 12.767], [2.869, 12.91, 12.744], [3.274, 1.803, 13.052], [6.572, 8.377, 12.932], [1.324, 2.706, 12.933], [4.575, 9.278, 12.933], [4.661, 3.4, 13.152], [1.162, 9.918, 13.168], [2.67, 4.229, 13.317], [5.929, 10.819, 13.289], [2.905, 6.321, 13.372], [6.091, 12.892, 13.371], [6.171, 1.906, 13.557], [2.662, 8.513, 13.566], [4.847, 5.391, 13.805], [1.341, 12.053, 14.009], [1.019, 6.211, 14.336], [4.236, 12.773, 14.329], [4.984, 2.462, 16.183], [1.291, 5.72, 16.16], [4.66, 8.903, 15.882], [1.335, 12.087, 16.063], [0.855, 3.067, 15.894], [3.934, 6.439, 16.497], [0.462, 9.568, 16.118], [4.001, 13.006, 16.203], [3.116, 4.015, 17.273], [-0.405, 7.348, 17.308], [3.085, 10.574, 17.236], [-0.29, 13.894, 17.249], [5.786, 4.712, 17.328], [2.188, 8.137, 17.435], [5.666, 11.315, 17.329], [2.496, 1.438, 17.278], [-0.222, 4.091, 19.642], [3.094, 7.374, 19.642], [-0.344, 10.657, 19.642], [2.972, 13.94, 19.642], [6.009, 1.367, 19.642], [2.571, 4.65, 19.642], [5.887, 7.932, 19.642], [2.448, 11.215, 19.642], [4.814, 5.733, 21.067], [1.375, 9.016, 21.067], [4.691, 12.298, 21.067], [1.498, 2.45, 21.067], [4.29, 3.008, 21.067], [0.852, 6.291, 21.067], [4.168, 9.574, 21.067], [0.729, 12.857, 21.067], [4.875, 2.45, 23.424], [1.436, 5.733, 23.424], [4.752, 9.016, 23.424], [1.314, 12.298, 23.424], [0.913, 3.008, 23.424], [4.229, 6.291, 23.424], [0.79, 9.574, 23.424], [4.106, 12.857, 23.424], [3.156, 4.091, 24.848], [-0.283, 7.374, 24.848], [3.033, 10.657, 24.848], [-0.406, 13.94, 24.848], [5.948, 4.65, 24.848], [2.51, 7.932, 24.848], [5.826, 11.215, 24.848], [2.632, 1.367, 24.848]]}, "notes_on_the_results": {"warnings": ["Ga(010) is a costly face of α-Ga (1.32 J/m², against 0.75 for (100) by the same method), so it overstates how strongly gallium can hold."]}, "run_times": ["search of a film's placings with PET-MAD (120 atoms): 110 s on 16 vCPUs (AMD EPYC).", "r²SCAN+rVV10 relaxation of a slab, 5 runs (48 to 120 atoms): 73 to 220 s each on 16 vCPUs (AMD EPYC, Intel Xeon).", "r²SCAN+rVV10 levels of a slab (120 atoms): 89 s on 16 vCPUs (Intel Xeon)."]}